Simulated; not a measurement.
{"formula": "BaMnGe", "space_group": "P4/nmm", "property": "plasma frequency and Fermi velocity", "method": {"name": "r²SCAN", "program": "The DFT code and BoltzTraP2 26.3.1", "known_error": "In our tests on 28 metals, its plasma frequencies missed the measured ones by 13% in the median and were mostly too high, most of all in the magnets Fe and FeSn, at 1.7 and 2.6 times the measured."}, "notes": ["BoltzTraP2 interpolated the bands from 2976 irreducible k-points. The sums over the Fermi surface are at 300 K, without spin–orbit coupling. The plasma frequency is Drude's, unscreened. All electrons are taken to have one mean free path λ, which isn't calculated. Correlations that make electrons heavier are left out.", "These are the figures of the magnetic order that is given, and can change much with that order.", "The remaining notes are on the crystal's structure and ground state.", "r²SCAN can give a metal moments that are too large, or that the real one lacks, and can choose the wrong order.", "r²SCAN's large moments on Mn made several metals' volumes over 5% too large in our tests."], "caution": "Some of these results are doubtful; see the notes after them.", "values": {"plasma_frequency_eV": 0.63, "rms_fermi_velocity_1e5_m_per_s": 2.0, "resistivity_times_mean_free_path_1e-16_ohm_m2": 282, "lowest_plasma_frequency_eV": 0.23, "highest_plasma_frequency_eV": 0.75, "resistivity_times_mean_free_path_along_best_axis_1e-16_ohm_m2": 200, "resistivity_times_mean_free_path_along_worst_axis_1e-16_ohm_m2": null}, "structure": {"origin_choice": 2, "cell": {"a": 4.498, "c": 7.985}, "sites": [["Ba", "2c", 0.25, 0.25, 0.3258], ["Mn", "2a", 0.75, 0.25, 0], ["Ge", "2c", 0.25, 0.25, 0.817]], "relaxed_in": "r²SCAN", "starting_structure": "a measured one from the Crystallography Open Database"}, "ground_state": {"method": "r²SCAN", "program": "dft", "energy_above_hull_meV_per_atom": 0, "magnetic_order": "antiferromagnetic"}, "notes_on_the_results": {"notes": ["The plasma frequency is 0.75 eV in the ab plane and 0.23 along c, with a root mean square of 0.63. On their own k-mesh, these sums have 0.10 states per eV and atom at the Fermi level.", "The resistivity times λ is 200 × 10⁻¹⁶ Ω m² in the ab plane and 1600 along c, with a harmonic mean of 282. A product of over 999 isn't given as a value, since it is only rough, and the k-mesh's noise can make it far too low.", "In this method it has few carriers, whose number rests on a slight overlap of the bands, so these figures are only rough."]}, "run_times": {"this_property": ["r²SCAN single point with band energies, 15 runs (12 atoms, 256 k-points, spin-polarised): from 14 s (bands at 40 k-points) to 68 s (bands at 744 k-points) on 16 vCPUs (AMD EPYC), summing to 11 min.", "BoltzTraP2, band interpolation and Boltzmann transport, 6 runs (12 atoms): from 3 s (14 bands, 40 irreducible k-points) to 67 s (16 bands, 2,976 irreducible k-points) on 4 vCPUs, summing to 91 s.", "Together these used 3.0 vCPU-hours."]}}